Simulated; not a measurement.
{"formula": "Ca2CmO4", "space_group": "Pbam", "property": "effective masses", "method": {"name": "r²SCAN without spin–orbit coupling or phonons, as the bare bands' conductivity masses, averaged over each edge's carriers at 300 K", "program": "The DFT code and BoltzTraP2 26.3.1", "known_error": "We have no test on magnets or on f bands, whose masses depend strongly on the functional."}, "notes": ["A carrier's mass is the harmonic mean over directions.", "The distance to the next band is the least at one k-point, among the states within 0.1 eV of the edge.", "The moments are held in their order, which a real crystal may have lost at 300 K. Another order, even of nearly the same energy, can halve or double a heavy mass.", "Values are capped at 50 mₑ. A heavier mass is only rough, and the interpolation's noise can make it far too light.", "In reality an actinide's 5f bands are much changed by spin–orbit coupling and by correlation, which are left out, so the figures for any edge that is made of them are only a rough guide.", "The remaining notes are on the crystal's structure and ground state.", "Nearly all the compounds of Cm from which the hull is built are copies of like elements' compounds, so a missing competing phase is likelier than usual.", "A partly filled 5f shell has several states in r²SCAN, and a calculation can end in one that is up to 0.1 eV per atom above the lowest, with another gap and another ranking of the magnetic orders.", "The ground state's moments on curium are the spins alone, without the orbital moments that spin–orbit coupling brings. The real moments on curium, and their order, may be quite different, or they may vanish.", "r²SCAN puts the filled 5f levels of curium too high and the empty ones too low, so the real gap may be much wider than r²SCAN's, as it was by 1.5 to 2 eV in our tests of three dioxides.", "r²SCAN can choose the wrong magnetic order, or give one to a crystal that really has none."], "caution": "Some of these results are doubtful; see the notes after them.", "values": {"electron_mass_mₑ": 2.9, "electron_masses_by_direction_mₑ": {"along b": 1.7, "along c": 3.7, "along a": 5.7}, "electron_density_of_states_mass_mₑ": 3.7, "effective_density_of_conduction_states_at_300_K_per_cm3": 1.8e+20, "distance_to_the_next_conduction_band_of_its_spin_eV": 0.19, "hole_mass_mₑ": 3.0, "hole_masses_by_direction_mₑ": {"along a": 1.8, "along c": 2.2, "along b": "over 50"}, "hole_density_of_states_mass_mₑ": 6.6, "effective_density_of_valence_states_at_300_K_per_cm3": 4.2e+20, "distance_to_the_next_valence_band_of_its_spin_eV": 0.0}, "structure": {"cell": {"a": 5.865, "b": 9.658, "c": 3.525}, "sites": [["Ca", "4g", 0.0671, 0.3241, 0], ["Cm", "2b", 0, 0, 0.5], ["O", "4g", 0.2452, 0.0446, 0], ["O", "4h", 0.1464, 0.7998, 0.5]], "relaxed_in": "r²SCAN", "starting_structure": "a guess, made by putting other elements into another crystal's structure, with its cell estimated from like compounds, by learned potentials and a fit to DFT's volumes"}, "ground_state": {"method": "r²SCAN", "program": "dft", "energy_above_hull_meV_per_atom": 20, "magnetic_order": "antiferromagnetic"}, "notes_on_the_results": {"notes": ["Holes: 1.80 mₑ along a, 2.19 along c and 240 along b, with a harmonic mean of 2.95. Their density-of-states mass, with all bands and valleys, is 6.55 mₑ. Two bands of one spin meet at the edge, to within 5 meV.", "The gap of these bands, 0.51 eV, is well under HSE06's, 1.77, so their edges may be other states than the real ones, or have other shapes.", "The magnetic cell is twice as large as the crystal's primitive cell. That folds the bands, so the next band can be the same one, brought from another wavevector."]}, "run_times": {"this_property": ["r²SCAN single point with band energies, 7 runs (28 atoms, 96 k-points, spin-polarised): from 22 s (bands at 4 k-points) to 3.1 min (bands at 320 k-points) on 16 vCPUs (Intel Xeon), summing to 11 min.", "BoltzTraP2, band interpolation and Boltzmann transport (28 atoms, 12 bands, 429 irreducible k-points): 11 s on 4 vCPUs (Intel Xeon).", "Together these used 3.1 vCPU-hours."]}}